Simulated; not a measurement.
{"formula": "Zr2Cr3Ru", "space_group": "Cmcm", "property": "Mössbauer parameters", "of": {"nucleus": "99Ru"}, "method": {"name": "r²SCAN", "program": "dft", "known_error": "In our tests its isomer shifts missed 11 measured ones by 0.06 mm/s on average, of a range of 1.9."}, "notes": ["The parameters are for atoms at rest. Velocities are for the γ ray of 89.4 keV. The coupling is eQVzz, for the excited level's tabulated quadrupole moment Q of +231 mb (Stone, IAEA, INDC(NDS)-0833, 2021).", "The hyperfine field rests on the calculated magnetic order, leaves out its orbital and dipolar parts, which can be as large, and isn't given as a value. In our tests on two oxides, with parallel spins, it was 0.9 and 2.9 times the measured one.", "The isomer shift is against Ru metal, from the density at the nucleus by a straight line that is fitted to the measured shifts of 11 sites. Four of those are complex ions, which we calculated in salts of our own choice. We haven't compared this nucleus's calculated couplings with measured ones.", "The gradients are those of the magnetic state, whose order, uneven filling of the orbitals or slight distortion can give a site a gradient or an asymmetry that the structure's symmetry forbids.", "The remaining notes are on the crystal's structure and ground state.", "r²SCAN puts the magnetic metals Cr, Fe and Co too low in energy beside many of their compounds, so one that has been made can seem unstable, most of all where that element is among its competing phases.", "r²SCAN can give a metal moments that are too large, or that the real one lacks, and can choose the wrong order."], "caution": "The crystal's structure or ground state is in some doubt; see the notes after the results.", "values": {"sites": {"Ru": {"isomer_shift_mm_per_s": 0.17, "quadrupole_coupling_mm_per_s": 0.47, "Vzz_1e21_V_per_m2": 6.12, "asymmetry": 0.57, "Vzz_axis": "towards a neighbouring Zr", "contact_hyperfine_field_T": null}}}, "structure": {"cell": {"a": 5.356, "b": 8.4, "c": 8.698}, "sites": [["Zr", "8f", 0, 0.3314, 0.0639], ["Cr", "4c", 0, 0.8274, 0.25], ["Cr", "8g", 0.2473, 0.5847, 0.25], ["Ru", "4a", 0, 0, 0]], "relaxed_in": "r²SCAN", "starting_structure": "a guess, made by putting other elements into another crystal's structure, and relaxing or resizing it with learned potentials"}, "ground_state": {"method": "r²SCAN", "program": "dft", "energy_above_hull_meV_per_atom": 145, "magnetic_order": "ferrimagnetic"}, "notes_on_the_results": {"notes": ["At Ru the calculation gives a contact hyperfine field of −10.3 T, counted as positive along the crystal's net spin moment.", "By Löwdin's projections, Ru's d orbitals hold 7.42 electrons, and dxy + dx²−y² − (dxz + dyz)/2 − dz² is −0.06, with z along the axis of Vzz. These counts move charge from anions to cations, so they compare only between sites with like neighbours, and to about 0.03 electron. A positive imbalance makes Vzz more positive, but uneven p orbitals, which aren't counted, often outweigh it.", "The remaining notes are on the crystal's structure and ground state.", "The crystal's relaxation began in space group P6_3/mmc with 12 atoms in the primitive cell, and didn't keep that symmetry.", "A non-collinear magnetic order, of which none was calculated, is likely to be lower."]}, "run_times": {"this_property": ["r²SCAN single point with electric field gradients, 2 runs (12 atoms, spin-polarised): 35 s (500 k-points) and 65 s (960 k-points) on 16 vCPUs (AMD EPYC).", "r²SCAN single point (12 atoms, 500 k-points, spin-polarised): 37 s on 16 vCPUs (AMD EPYC).", "Together these used 37 vCPU-minutes."]}}